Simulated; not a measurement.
{"formula": "Mg5MnSb4", "space_group": "P3m1", "property": "lattice thermal conductivity", "of": {"temperature_K": 600}, "method": {"name": "the phonons' Boltzmann equation with three-phonon, four-phonon and isotope scattering but none by spins, and wave-like tunnelling between branches, on forces from r²SCAN+rVV10", "program": "The DFT code, phono3py 4.13 and FourPhonon 1.3, with our own scripts for the force constants", "known_error": "In our tests near 300 K, some in PBEsol, crystals that were too anharmonic for this method or had imaginary modes came out at 0.3 to 4 times the measured value."}, "notes": ["The crystal is taken as perfectly ordered, and any mixing of its elements on one kind of site, as in a solid solution, would usually lower the conductivity, and greatly if their masses differ widely.", "An element's sites are numbered in the order in which the structure lists them.", "Wavevectors q are in the reciprocal axes of the conventional cell.", "The values leave out spin–orbit coupling.", "The remaining notes are on the crystal's structure and ground state.", "A non-collinear magnetic order, of which none was calculated, may be lower.", "Without a U, the gap in r²SCAN+rVV10 of a compound with moments on an open d shell can be several times too narrow.", "With spin–orbit coupling a gap in r²SCAN+rVV10 is usually too narrow, so it needn't be nearer the real one than the gap without.", "r²SCAN+rVV10 can choose the wrong magnetic order, or give one to a crystal that really has none."], "caution": "Some of these results are doubtful; see the notes after them.", "structure": {"cell": {"a": 4.518, "c": 14.376}, "sites": [["Mg", "1a", 0, 0, 0], ["Mg", "1a", 0, 0, 0.4973], ["Mg", "1b", "1/3", "2/3", 0.1856], ["Mg", "1b", "1/3", "2/3", 0.6814], ["Mg", "1c", "2/3", "1/3", 0.8667], ["Mn", "1c", "2/3", "1/3", 0.3681], ["Sb", "1a", 0, 0, 0.2998], ["Sb", "1a", 0, 0, 0.796], ["Sb", "1c", "2/3", "1/3", 0.0708], ["Sb", "1c", "2/3", "1/3", 0.5664]], "relaxed_in": "r²SCAN+rVV10", "starting_structure": "a calculated one from the Alexandria database"}, "values": {"conductivity_W_per_m_K": null}, "ground_state": {"method": "r²SCAN+rVV10", "program": "dft", "energy_above_hull_meV_per_atom": 27, "magnetic_order": "antiferromagnetic"}, "notes_on_the_results": {"notes": ["The conductivity isn't settled, since in displacements as large as thermal motion's at 600 K the cubic forces are 33.5% of the harmonic ones, and we trust force constants of the lattice at rest only up to 30%. The fitted force constants give no imaginary phonon.", "Its phonons' widths are on average 14.0% of their frequencies, where we trust this perturbation theory only up to 8%. Without four-phonon scattering, whose calculated rates are unsure once they are so high, the mean width would be 8.3%. The solution itself came to 0.73 W/(m K), as a mean over directions. That and the figures below may be far off, and count as no values. In our tests, crystals that were too anharmonic mostly came out at 0.4 to 0.9 times their measured conductivities, but CuI at 4 times. The force constants were fitted to the forces in 70 randomly displaced supercells, with Born charges found by perturbation theory with PBEsol+U, on the crystal as relaxed in that, with a U of 3.9 eV on Mn.", "By direction, the solution came to 0.75 W/(m K) in the plane of a and b, and 0.71 along c.", "The forces are those of the antiferromagnetic state that was calculated, at 0 K. Its spins then have less symmetry than the crystal, so the fit averages the force constants over their domains, and misses the harmonic forces by 2.1%. Heat that the spins carry is left out, and so is their scattering of phonons. That scattering would lower the lattice's part, above all where the spins are disordered. In our test at 300 K, MnF₂, MnO and MnTe, and NiO and Fe₂O₃ with a U, came out at 0.7 to 1.4 times their measured conductivities, but Cr₂O₃ at 3.4 times.", "The heat capacity is 1.61 MJ/(m³ K). In displacements as large as classical thermal motion's, the cubic forces are 33% of the harmonic ones. The strongest bonds set that figure, which says little of a loosely held atom. Over all the modes, most of which carry little heat, the phonons' widths are on average 14.0% of their frequencies, and would be 8.3% without four-phonon scattering. Four-phonon collisions make 20% of the scattering of those that carry the heat.", "Half of the heat is carried by phonons below 44 cm⁻¹, and nine tenths below 91, in a spectrum that reaches 296. Half is carried by free paths of over 4.0 nm, in modes that hold 1.6% of the heat capacity. Half is carried by phonons that are faster than 2.1 km/s, and half by those that live longer than 2.0 ps. These medians follow whichever modes still carry the heat, so more scattering can raise them.", "By frequency, in steps of 20 cm⁻¹ from zero, the shares of the heat are 8, 33, 32, 12, 8, 2 and 0%, with 5% above 140. By branch, counted from the lowest at each wavevector, the first 6 carry 13, 26, 21, 9, 8 and 4%, and the other 24 together 19%.", "These are the 8 modes with the largest shares of the heat on this mesh of 845 wavevectors, each with its number of equivalent wavevectors, its frequency, speed and lifetime, and their joint share: branch 2 at q = (1/13, 0, 1/5), ×6, 20 cm⁻¹, 2.4 km/s, 38 ps, 7.6%; branch 3 at q = (0, 0, 1/5), ×2, 21 cm⁻¹, 4.4 km/s, 34 ps, 6.8%; branch 3 at q = (1/13, 0, 0), ×6, 28 cm⁻¹, 4.1 km/s, 5.5 ps, 4.1%; branch 1 at q = (1/13, 0, 1/5), ×6, 18 cm⁻¹, 2.1 km/s, 25 ps, 3.9%; branch 3 at q = (0, 1/13, 1/5), ×6, 33 cm⁻¹, 3.9 km/s, 4.6 ps, 2.5%; branch 2 at q = (1/13, 1/13, 0), ×6, 26 cm⁻¹, 2.1 km/s, 14 ps, 1.9%; branch 2 at q = (1/13, 0, 0), ×6, 14 cm⁻¹, 2.0 km/s, 7.7 ps, 1.4%; branch 2 at q = (0, 1/13, 2/5), ×6, 29 cm⁻¹, 2.3 km/s, 8.6 ps, 1.2%. The modes nearest Γ also stand for the longer waves that the mesh misses, so their shares, and those of the lowest frequencies, depend on the mesh. The four-phonon rates are sampled at random, so the lifetime and share of a mode that is scattered mostly that way can be far off.", "It would be 18% higher without four-phonon scattering, the same with one isotope of each element, and the same by relaxation times. Tunnelling between modes gives 29% of it, or 0.21 W/(m K), which is left out of the shares of the heat above. Our own correction for the longest sound waves, which phono3py's mesh samples poorly, gives 8% of the conductivity. In grains of 100 nm, whose walls scatter every phonon, it is 0.65 W/(m K), or 89% as much. That includes 0.21 W/(m K) of tunnelling, which was calculated again with the walls' scattering added to the modes' widths. Of the heat in those grains, tunnelling aside, half is carried below 47 cm⁻¹ and nine tenths below 95, and the lowest three branches carry 55%. With tunnelling, the conductivity within such a grain is 0.69 W/(m K) along a, 0.69 along b and 0.58 along c. Tunnelling isn't calculated again for the mean values without four-phonon scattering and with one isotope of each element, but is held at 0.21 W/(m K).", "By the fitted force constants, the lowest optical mode at Γ is 38 cm⁻¹, moving the atoms mostly perpendicular to c, with 80% of its kinetic energy on Sb (22% on Sb2 and 22% on Sb3) and 11% on Mg; and the lowest mode of the waves that double the cell, at A, is 22 cm⁻¹, moving the atoms mostly perpendicular to c, with 74% of its kinetic energy on Sb (32% on Sb4 and 19% on Sb2) and 17% on Mg. Under 40 cm⁻¹ the fit can be off by tens of cm⁻¹, and can hide a weak instability. A mode can be low because its atoms are heavy, so these shares needn't show which atom is held most loosely.", "At 600 K its phonons are strongly damped. Heat then also shifts their frequencies, which is left out, and can change the value by a third or more.", "A separate calculation of its harmonic spectrum, by frozen waves, found no imaginary mode at its own wavevectors.", "The remaining notes are on the crystal's structure and ground state.", "In its magnetic order, a distortion shifts atoms by up to 0.02 Å, which is averaged out in the structure that is given."]}, "run_times": {"this_property": ["Drawing of randomly displaced supercells: 2 s on 4 vCPUs (AMD EPYC).", "r²SCAN+rVV10 single point, 74 runs (spin-polarised): from 28 s (60 atoms, 4 k-points) to 3.1 min (100 atoms, 12 k-points) on 16 vCPUs, summing to 97 min.", "PBEsol+U single point, 4 runs (20 atoms, spin-polarised): from 28 s (15 k-points, light settings) to 40 s (25 k-points) on 4 vCPUs (Intel Xeon), summing to 2.1 min.", "PBEsol+U single point, 2 runs (20 atoms, spin-polarised): 53 s (120 k-points) and 54 s (80 k-points) on 16 vCPUs (Intel Xeon).", "PBEsol+U search for the lowest filling of the orbitals, 2 runs (20 atoms, 10 k-points, spin-polarised, light settings): 31 to 36 s each on 4 vCPUs (Intel Xeon).", "PBEsol+U relaxation (20 atoms, 49 k-points, spin-polarised, 4 steps): 34 s on 16 vCPUs (Intel Xeon).", "PBEsol+U single point with band energies, 4 runs (20 atoms, 80 k-points, spin-polarised): from 30 s (bands at 42 k-points) to 65 s (bands at 87 k-points) on 16 vCPUs, summing to 2.8 min.", "PBEsol+U DFPT permittivity and Born charges with their ground state (20 atoms, 80 k-points, further k-points of its own for the field's response, spin-polarised): 13 min on 16 vCPUs (Intel Xeon).", "phono3py and FourPhonon, phonon Boltzmann transport with three-phonon scattering and randomly sampled four-phonon processes, after a fit of force constants to given forces (10 atoms, 845 three-phonon q-points): 4.8 min on 16 vCPUs (Intel Xeon).", "Together these used 32 vCPU-hours."]}}